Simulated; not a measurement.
{"formula": "LaMgB5O10", "space_group": "P2_1/c", "property": "spin–orbit splittings at the band edges", "method": {"name": "r²SCAN with spin–orbit coupling", "program": "dft", "known_error": "In our tests on 11 semiconductors with no atom heavier than tellurium, r²SCAN's split-off energies were typically 5% under the measured ones (in Carrier and Wei, arXiv:cond-mat/0403409), while its gaps are usually too narrow, and its spin splittings have had only one test against measurement (Sakano et al., arXiv:1205.3005)."}, "notes": ["The bands, and so the gap, were made self-consistent with spin–orbit coupling, with no atom moved.", "The crystal has an inversion, which with time reversal keeps every level twofold, so no band's spins are split.", "Coordinates of k are in the reciprocal axes of the conventional cell.", "The remaining notes are on the crystal's structure and ground state.", "The gap in r²SCAN is typically 20 to 30% too narrow, by our tests."], "structure": {"cell": {"a": 8.815, "b": 7.611, "c": 12.689, "beta": 131.69}, "sites": [["La", "4e", 0.0514, 0.1887, 0.2348], ["Mg", "4e", 0.4889, 0.5872, 0.8793], ["B", "4e", 0.0984, 0.6707, 0.6116], ["B", "4e", 0.1594, 0.5934, 0.0103], ["B", "4e", 0.2683, 0.0335, 0.0517], ["B", "4e", 0.3582, 0.585, 0.2702], ["B", "4e", 0.4881, 0.1851, 0.9159], ["O", "4e", 0.0318, 0.7201, 0.9927], ["O", "4e", 0.0811, 0.1043, 0.9137], ["O", "4e", 0.1238, 0.5346, 0.8954], ["O", "4e", 0.2187, 0.7237, 0.243], ["O", "4e", 0.233, 0.5226, 0.6454], ["O", "4e", 0.318, 0.627, 0.5101], ["O", "4e", 0.3247, 0.5373, 0.1424], ["O", "4e", 0.327, 0.0771, 0.8166], ["O", "4e", 0.4367, 0.1559, 0.1237], ["O", "4e", 0.4392, 0.1524, 0.4314]], "relaxed_in": "r²SCAN", "starting_structure": "a measured one from the Crystallography Open Database"}, "values": {"r²SCAN_gap_without_the_coupling_eV": 5.63, "r²SCAN_gap_with_the_coupling_eV": 5.58, "valence_top_at": "zone-boundary point k = (0.5, 0.5, 0)", "conduction_bottom_at": "zone-boundary point k = (0.5, 0, 0)", "valence_spin_splitting_meV": 0, "valence_spin_splitting_coefficient_α_eV_Å": 0, "conduction_spin_splitting_meV": 0, "conduction_spin_splitting_coefficient_α_eV_Å": 0}, "ground_state": {"method": "r²SCAN", "program": "dft", "energy_above_hull_meV_per_atom": 0, "magnetic_order": "none"}, "notes_on_the_results": {"notes": ["Without the coupling, neither edge is a threefold level that lies clear of the other bands, so no split-off energy is given."]}, "run_times": {"this_property": ["r²SCAN+SOC single point with band energies (68 atoms, 3×3×3 k-mesh, with a search for the band edges over many further k-points): 69 s on 16 vCPUs (AMD EPYC)."]}}